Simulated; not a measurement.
{"formula": "Be3Mn4Ge3O12Se", "space_group": "P-43n", "property": "piezoelectric response", "method": {"name": "r²SCAN+U (U = 1.7 eV on Mn), from the Berry phases and stresses of strained cells, the Born charges and the vibrations at Γ, at 0 K, with those charges from Berry phases, and with the electronic permittivity in HSE06, in its magnetic order and averaged over that order's domains", "program": "dft", "known_error": "In our tests of r²SCAN on three crystals like wurtzite, d₃₃ was 2 to 20% from the measured one, and a soft crystal's coefficients, or those whose electrons' and atoms' parts largely cancel, can be much further off; none of those tests was on a magnet."}, "notes": ["The coefficients are the independent ones of one structural domain, in Voigt's notation, with x along a and y in the plane of a and b. e is for a held strain, and d for a free crystal. Both change sign in the inverted crystal.", "The remaining notes are on the crystal's structure and ground state.", "In our tests on oxides, the gap in r²SCAN with a U missed measured ones by 0.5 eV on average, and was about as often too wide as too narrow.", "r²SCAN+U can choose the wrong magnetic order, or give one to a crystal that really has none."], "caution": "Some of these results are doubtful; see the notes after them.", "values": {"largest_longitudinal_e_C_per_m2": 0.14, "largest_longitudinal_d_pC_per_N": 1.5, "largest_shear_d_pC_per_N": 2.6, "size_of_hydrostatic_d_pC_per_N": 0.0, "largest_longitudinal_g_mV_m_per_N": 24.6, "largest_thickness_coupling_k2_percent": 0.2, "largest_shear_thickness_coupling_k2_percent": 0.5, "largest_clamped_film_e31f_C_per_m2": 0.14, "largest_harvesting_figure_GPa": 0.32, "e_C_per_m2": {"e14": 0.13}, "d_pC_per_N": {"d14": 2.6}, "elastic_constants_GPa": {"C11": 151, "C12": 91.8, "C44": 47.4}}, "structure": {"cell": {"a": 8.516}, "sites": [["Be", "6c", 0.25, 0.5, 0], ["Mn", "8e", 0.1738, 0.1738, 0.1738], ["Ge", "6d", 0.25, 0, 0.5], ["O", "24i", 0.0882, 0.3533, 0.6361], ["Se", "2a", 0, 0, 0]], "relaxed_in": "r²SCAN+U (U = 1.7 eV on Mn)", "starting_structure": "a calculated one from the Materials Project"}, "ground_state": {"method": "r²SCAN+U", "program": "dft", "energy_above_hull_meV_per_atom": 0, "magnetic_order": "antiferromagnetic"}, "notes_on_the_results": {"notes": ["Those differ slightly, which adds to the error of any difference between the runs, and can by itself fail a check.", "Perturbation theory here doesn't take r²SCAN with spin, so the electronic permittivity, on which k² and g rest in part, is HSE06's. The field's k-mesh was a little too coarse. So HSE06's response is corrected by half of the change that PBEsol+U shows from that mesh to a converged one, since HSE06's electronic permittivity changed by about that share in our tests. Uncorrected, the mean electronic permittivity is 3.15. In our tests HSE06's electronic permittivity was 5% below the measured one in MnO, and 7 to 25% below PBEsol+U's in four oxides.", "The longitudinal e is largest in size along [111], at +0.14 C/m². Of that, −0.18 comes from the electrons with the atoms held, and +0.32 from the atoms' shifts, to which the vibration at 766 cm⁻¹ (78% O and 13% Be, by kinetic energy) gives +0.42.", "A plate's most nearly longitudinal thickness vibration has a coupling k² of up to 0.2%, with the plate's normal along [111]. Along it, the static permittivity with the cell held is 7.0, and the stiffness against stretching is 175 GPa. A shear thickness vibration's k² is up to 0.5%, with the normal along [110]. Its motion is along (x, y, z) = (0.00, 0.00, 1.00), with an e of 0.13 C/m² in size and a stiffness at zero field of 47.4 GPa. The static permittivity along that normal is 7.0.", "In a film that its substrate holds in the plane, the transverse coefficient e₃₁,f, which is the charge on its faces for a stretch in the plane, is up to 0.14 C/m² in size, with the film's normal along (x, y, z) = (0.54, 0.54, 0.64). With that normal, e₃₁,f is −0.14 C/m² for a stretch along (x, y, z) = (0.71, −0.71, 0.00), against −0.13 for one across that. Of the −0.14, +0.18 comes from the electrons with the atoms held, and −0.32 from the atoms' shifts, to which the vibration at 766 cm⁻¹ (78% O and 13% Be, by kinetic energy) gives −0.41. The harvesting figure e₃₁,f²/ε is up to 0.32 GPa, with the normal along (x, y, z) = (0.54, 0.54, 0.64), where the film's relative permittivity is 7.0.", "In size, the largest longitudinal d is 1.5 pC/N, along [111]. The largest voltage coefficient g of a plate with electrodes on its faces, which is d over the free crystal's permittivity, both along its normal, is 24.6 mV m/N, along [111]. The largest shear coefficient of any cut is 2.6 pC/N in size, with the field along [001], and the shear in the plane normal to the field. The crystal isn't polar, so an equal pressure on all sides gives no polarisation.", "For comparison, the crystal was relaxed again and calculated wholly in PBEsol, with a U of 3.9 eV on Mn. Its volume there is 0.1% larger. Its gap on the k-mesh is then 2.69 eV. That gives a largest longitudinal e of 0.14 C/m² and d of 1.6 pC/N. That relaxation, and any run in PBEsol with phonons or Berry phases, count in this record's times, but not in its values."]}, "run_times": {"this_property": ["r²SCAN+U finite-difference Γ-point phonons with their ground state (46 atoms, 3×3×3 k-mesh, spin-polarised): 64 min on 16 vCPUs (Intel Xeon).", "r²SCAN+U single point with Berry-phase polarisation, 42 runs (46 atoms, 3×3×3 k-mesh, spin-polarised): 25 s to 1.8 min each on 16 vCPUs, summing to 39 min.", "HSE06 single point (46 atoms, 4 k-points, spin-polarised): 50 s on 16 vCPUs (Intel Xeon).", "HSE06 DFPT permittivity and Born charges with their ground state (46 atoms, 4 k-points, spin-polarised): 27 min on 32 vCPUs (Intel Xeon).", "PBEsol+U single point, 3 runs (46 atoms, spin-polarised): from 21 s (3×3×3 k-mesh) to 36 s (54 k-points) on 16 vCPUs (Intel Xeon), summing to 91 s.", "PBEsol+U single point with band energies, 4 runs (46 atoms, 54 k-points, spin-polarised): from 52 s to 1.8 min (both of those: bands at 37 k-points) on 16 vCPUs, summing to 5.3 min.", "PBEsol+U DFPT permittivity and Born charges with their ground state (46 atoms, 4 k-points, spin-polarised): 2.4 min on 16 vCPUs (Intel Xeon).", "PBEsol+U DFPT permittivity and Born charges with their ground state (46 atoms, 32 k-points, further k-points of its own for the field's response, spin-polarised): 1.7 min on 16 vCPUs (AMD EPYC).", "PBEsol+U relaxation (46 atoms, 3×3×3 k-mesh, spin-polarised, 5 steps): 27 s on 16 vCPUs (AMD EPYC).", "PBEsol+U DFPT Γ-point phonons, permittivity and Born charges with their ground state (46 atoms, 36 k-points, further k-points of its own for the field's response, spin-polarised): 24 min on 16 vCPUs (Intel Xeon).", "PBEsol+U single point with Berry-phase polarisation, 5 runs (46 atoms, 3×3×3 k-mesh, spin-polarised): 24 to 53 s each on 16 vCPUs (Intel Xeon), summing to 3.5 min.", "Together these used 53 vCPU-hours."]}}